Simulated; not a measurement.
{"formula": "Zn2In2F7", "space_group": "C2/m", "property": "electric field gradients and quadrupole couplings", "method": {"name": "r²SCAN", "program": "dft", "known_error": "In our tests on 74 crystals, 83 quadrupole couplings of various elements lay typically 10% from the measured ones, and within 25% four times in five, though small ones can be far off."}, "notes": ["The gradients are for atoms at rest. Vzz is the tensor's principal value of largest size. A coupling is the size of eQVzz/h, for the isotope's tabulated quadrupole moment Q (Stone, IAEA, INDC(NDS)-0833, 2021). A site's number counts its element's sites in the structure's order.", "Spin–orbit coupling is left out, which can move the gradients at and beside In. In our tests it moved some heavy elements' by next to nothing, and Bi's in Bi₂Se₃ by over half."], "caution": "Some of these results are doubtful; see the notes after them.", "structure": {"cell": {"a": 8.366, "b": 6.59, "c": 5.37, "beta": 92.4}, "sites": [["Zn", "4i", 0.2408, 0, 0.5286], ["In", "4g", 0, 0.2255, 0], ["F", "2c", 0, 0, 0.5], ["F", "4i", 0.4331, 0, 0.7653], ["F", "8j", 0.217, 0.284, 0.7287]], "relaxed_in": "r²SCAN", "starting_structure": "a calculated one from the Alexandria database"}, "values": {"sites": {"Zn": {"Vzz_1e21_V_per_m2": 2.13, "asymmetry": 0.03, "isotope": "67Zn", "quadrupole_coupling_size_MHz": 6.29, "highest_NQR_line_MHz": 1.89}, "In": {"Vzz_1e21_V_per_m2": -15.0, "asymmetry": 0.3, "Vzz_axis": "along b", "isotope": "115In", "quadrupole_coupling_size_MHz": 279, "highest_NQR_line_MHz": 46.2}, "F1": {"Vzz_1e21_V_per_m2": 11.3, "asymmetry": 0.15}, "F2": {"Vzz_1e21_V_per_m2": -7.2, "asymmetry": 0.19}, "F3": {"Vzz_1e21_V_per_m2": 5.04, "asymmetry": 0.72}}}, "ground_state": {"method": "r²SCAN", "program": "dft", "energy_above_hull_meV_per_atom": 102, "magnetic_order": "none"}, "notes_on_the_results": {"notes": ["By Löwdin's projections, In's p orbital along the axis of Vzz holds 0.48 electrons, and the two across it 0.26 each on average. These counts move charge from anions to cations, so they compare only between sites with like neighbours, and to about 0.03 electron. In our tests such counts followed large changes of a gradient, but not always those of about 10%.", "At Zn, F1, F2 and F3, a coarser mesh of k-points may change the gradient by up to a quarter, or by 0.04 × 10²¹ V/m² where it is small.", "The remaining notes are on the crystal's structure and ground state.", "In our runs, under 1% of the halogen-rich crystals that began from a measured structure were metals without moments. So the real crystal may distort, split its valences or take moments, and have a gap, though HSE06 seldom opened one in such a metal's own structure."]}, "run_times": {"this_property": ["r²SCAN single point with electric field gradients, 2 runs (11 atoms): 12 s (600 k-points) and 19 s (1,296 k-points) on 16 vCPUs (AMD EPYC).", "r²SCAN single point (11 atoms, 600 k-points): 12 s on 16 vCPUs (AMD EPYC).", "Together these used 11 vCPU-minutes."]}}